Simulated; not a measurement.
{"formula": "MoO3", "space_group": "Pnma", "property": "the gap and the moments in a hybrid functional", "method": {"name": "a hybrid functional, starting from the crystal as relaxed in r²SCAN+rVV10", "program": "dft", "settings": {"hybrid": "PBE0"}, "run_in": "PBE0", "as_run": ["The DFT code calculated the crystal as relaxed in r²SCAN+rVV10, with no atom moved, in PBE0, which has 25% exact exchange at every range, with the rest of exchange and correlation from PBE."], "in_general": "Bands and any moments are made self-consistent in the hybrid from the ground state's magnetic order, with atoms held and without spin–orbit coupling. The less a crystal screens, the more exact exchange it needs. In our tests against 125 nonmagnetic solids' measured gaps, HSE06 was mostly nearer where PBE0 gave under 5 eV, which averaged 0.5 too wide. PBE0 was nearer above. Beyond 6.5 eV both fell short. The DFT code gives the levels and the moments, and our own scripts find the band edges among them."}, "notes": ["The DFT code calculated the crystal as relaxed in r²SCAN+rVV10, with no atom moved, in PBE0, which has 25% exact exchange at every range, with the rest of exchange and correlation from PBE."], "structure": {"cell": {"a": 13.766, "b": 3.677, "c": 3.907}, "sites": [["Mo", "4c", 0.105, 0.25, 0.0779], ["O", "4c", 0.0889, 0.25, 0.5205], ["O", "4c", 0.2256, 0.25, 0.0345], ["O", "4c", 0.4338, 0.25, 0.4999]], "relaxed_in": "r²SCAN+rVV10", "starting_structure": "a measured one from the Crystallography Open Database"}, "values": {"band_gap_by_PBE0_in_eV": 4.03}, "notes_on_the_results": {"notes": ["Band gap (PBE0): 4.03 eV, indirect, from the zone-boundary point k = (0, 0.5, 0.5) to Γ. The least direct gap is 4.98 eV, at Γ. r²SCAN+rVV10's own gap is 2.32 eV, and its least direct gap is 3.19 eV. Here k is in the reciprocal axes of the conventional cell."]}, "run_times": {"this_calculation": ["PBE0 single point with band energies (16 atoms, 50 k-points, bands at 5 k-points): 86 s on 16 vCPUs (AMD EPYC)."]}}